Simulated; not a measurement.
{"formula": "ZnGeO3", "space_group": "C2/c", "property": "dielectric response", "method": {"name": "r²SCAN perturbation theory, at 0 K", "program": "dft", "known_error": "In our tests against measurements, in r²SCAN, electronic permittivities of main-group and closed-shell compounds were typically 4% too high (65 crystals), and static ones under 20 were 4% off (85, mostly measured at room temperature)."}, "notes": ["The indices and the reflectance, at normal incidence, hold well below the gap and above the vibrations, and the polarisability is by Clausius and Mossotti's relation. A single permittivity is a mean over directions, and the single index and the reflectance follow from the mean electronic permittivity. The principal indices are listed lowest first, and the birefringence is their spread.", "Tensors have x along a and y in the plane of a and b, and a Born tensor is that of the atom at its site's listed position, with a row for each direction of the field. An element's sites are numbered in the structure's order.", "The listed frequencies are harmonic, at Γ and transverse, with each degenerate set given once. Stability away from Γ wasn't calculated.", "The remaining notes are on the crystal's structure and ground state.", "The gap in r²SCAN is typically 20 to 30% too narrow, by our tests."], "caution": "The crystal's structure or ground state is in some doubt; see the notes after the results.", "values": {"static_permittivity": 10.6, "electronic_permittivity": 3.73, "ionic_permittivity": 6.89, "refractive_index": 1.93, "principal_refractive_indices": [1.915, 1.916, 1.96], "birefringence": 0.045, "reflectance_below_the_gap": 0.101, "electronic_polarisability_Å3_per_formula_unit": 6.35, "static_permittivity_tensor": [[12.2, 0, -1.01], [0, 10.9, 0], [-1.01, 0, 8.72]], "electronic_permittivity_tensor": [[3.7, 0, 0.07], [0, 3.67, 0], [0.07, 0, 3.81]], "born_charges_e": [{"site": "Zn1", "mean": 2.46, "tensor": [[2.38, 0, 0.09], [0, 2.65, 0], [0.08, 0, 2.36]]}, {"site": "Zn2", "mean": 2.41, "tensor": [[2.44, 0, -0.06], [0, 2.28, 0], [0.03, 0, 2.51]]}, {"site": "Ge", "mean": 3.32, "tensor": [[3.31, 0.3, 0.11], [-0.2, 3.11, 0.15], [0.09, -0.09, 3.54]]}, {"site": "O1", "mean": -1.99, "tensor": [[-2.46, -0.03, -0.26], [0.12, -1.76, 0.04], [-0.26, 0, -1.76]]}, {"site": "O2", "mean": -1.81, "tensor": [[-1.63, -0.48, -0.26], [-0.4, -1.94, -0.3], [-0.23, -0.17, -1.86]]}, {"site": "O3", "mean": -1.95, "tensor": [[-1.62, -0.1, 0.39], [-0.12, -1.88, -0.52], [0.34, -0.59, -2.35]]}], "infrared_active_frequencies_cm-1": [111, 135, 146, 153, 189, 211, 220, 235, 247, 255, 269, 298, 304, 346, 349, 366, 404, 448, 470, 526, 576, 705, 717, 724, 793, 818, 828], "permittivity_that_each_adds": [0.32, 0.31, 1.08, 0.03, 1.2, 0.31, 0.06, 0.12, 0.31, 0.1, 0.01, 0.12, 0.0, 0.33, 0.76, 0.6, 0.09, 0.12, 0.01, 0.25, 0.05, 0.09, 0.2, 0.31, 0.04, 0.04, 0.05], "other_optical_frequencies_cm-1": [93, 102, 111, 122, 127, 140, 166, 183, 206, 224, 237, 270, 280, 288, 310, 318, 359, 385, 387, 415, 450, 469, 550, 570, 709, 717, 764, 784, 816, 827], "highest_polar_longitudinal_frequency_cm-1": 864}, "structure": {"cell": {"a": 9.75, "b": 9.071, "c": 5.186, "beta": 102.93}, "sites": [["Zn", "4e", 0, 0.0948, 0.25], ["Zn", "4e", 0, 0.7357, 0.25], ["Ge", "8f", 0.1997, 0.4074, 0.2804], ["O", "8f", 0.1165, 0.0895, 0.6337], ["O", "8f", 0.117, 0.2567, 0.1129], ["O", "8f", 0.1411, 0.4332, 0.5813]], "relaxed_in": "r²SCAN", "starting_structure": "a calculated one from the Alexandria database"}, "ground_state": {"method": "r²SCAN", "program": "dft", "energy_above_hull_meV_per_atom": 35, "magnetic_order": "none"}, "notes_on_the_results": {"notes": ["Of the 6.89 that the ions add to the mean permittivity, 1.20 comes from the vibration at 189 cm⁻¹ (kinetic energy 43% Zn, 39% O and 18% Ge), 1.08 from that at 146 cm⁻¹ (56% Zn, 25% Ge and 19% O) and 0.76 from that at 349 cm⁻¹ (77% O and 22% Ge). The lowest vibration that adds 0.1 or more is at 111 cm⁻¹ (91% Zn), and adds 0.32. The polar vibrations' mean frequency, weighted by what each adds and taken over inverse squares, is 205 cm⁻¹.", "The lowest optical vibration's kinetic energy is 66% Zn and 27% Ge, and the highest one's 86% O and 14% Ge.", "The structure's symmetry forbids piezoelectricity.", "The remaining notes are on the crystal's structure and ground state.", "The crystal's relaxation moved far from the starting structure.", "Another structure of this formula, one from the Materials Project in space group R-3, lies 19 meV per atom below the crystal."]}, "run_times": {"this_property": ["r²SCAN DFPT Γ-point phonons, permittivity and Born charges with their ground state (20 atoms, 75 k-points, further k-points of its own for the field's response): 66 s on 16 vCPUs (AMD EPYC)."]}}